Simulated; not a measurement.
{"molecule": "MoO2Cl(NEt2)", "what": "How chloro(diethylamido)dioxomolybdenum ionises, takes up an electron and breaks into ions, in the gas", "formula": "C4H10ClMoNO2", "ligands": {"NEt2": "diethylamido"}, "about": "Each species is calculated as one molecule in vacuum, in its lowest form found. Molecules are chosen to fill series, and some have never been made.", "series": ["The ions of MoO2ClX, in the gas", "Ions by the loss of O from MoO2ClX, in the gas", "Ions by the loss of Cl from MoO2ClX, in the gas", "Ions by the loss of X from MoO2ClX, in the gas"], "method": {"program": "PySCF 2.15.1, with density fitting. Our own code converges most of its orbitals, by direct minimisation, moves the atoms, and does some of its sums in a faster order.", "structures": "Relaxed in ωB97X-D3(BJ) and def2-TZVP (def2-SVP on C and H past 12 atoms), with core potentials beyond Kr, and with diffuse s and p functions for an anion. Differences of its forces gave the harmonic vibrations. Hirshfeld's charges and spins rest on spherical, spin-restricted Hartree–Fock atoms in their ground configurations, with fractional fillings.", "search": "A neutral's shapes, conformers and spins were searched with the learned potential OrbMol-v2, and then with DFT. Each ion was relaxed in its likely spins, first in def2-SVP, from the neutral's structure, from forms that the potential proposed and, with up to 8 atoms, from stretched and bent ones. It's the lowest form that any start reached, even if its bonds changed. Other isomers weren't searched for, and may lie lower.", "energies": "Differences of single points on those structures, with all electrons and scalar relativity (X2C), in x2c-TZVPPall with diffuse s, p and d functions (on H, x2c-TZVPall with a diffuse s). Each electronic state is the lowest found in ωB97X-D3(BJ), and the other methods start from it. Open shells are unrestricted, and so is a singlet where that was found to lower it. The main method is ωB97M-V, whose VV10 term is added after convergence, and B2GP-PLYP is a double hybrid. Each species has the spin that is lowest in ωB97M-V, unless all three other functionals put another lower. PBE0, and r²SCAN more so, tend to spread a hole or an extra electron too widely, which makes such ions too stable. An anion counts only if it holds its electron, in ωB97M-V and at its own structure, since the energy of one that doesn't depends on the basis.", "shared_terms": "Every method's value includes the same spin–orbit shift, from two-component X2C with Boettger's screening, in a split-valence basis, with 30% exact and 70% non-collinear Slater exchange, whose spin part is scaled where a transition metal's spin would otherwise change. In tests that scaling itself lowered a state by up to 0.14 eV (2% of an ionisation energy), and which states had it isn't recorded. The shift can also miss much of a degenerate level's lowering, which matters most in small radicals of heavy metals. Adiabatic values and thresholds are for 0 K, with the same unscaled zero-point energies. Vertical ones have none. An affinity is positive where the anion lies below the neutral.", "neutrals_whose_search_was_refined_in_PBE0-D3(BJ)_in_dft": ["MoO2(NEt2)", "MoO2Cl", "NEt2"]}, "checks_against_measurements": ["On 24 measured vertical ionisation energies of transition metals' compounds (d⁰ and d¹⁰ halides and oxides, metallocenes and two carbonyls), ωB97M-V is off by a mean of 0.22 eV (2.3%), which passes the limit of 5% that was set beforehand, as do its trends. It had no case like this one, so this counts as unchecked.", "On 23 measured adiabatic ionisation energies of transition metals' compounds (small oxides, carbonyls, Cp compounds and three monofluorides), ωB97M-V is off by a mean of 0.22 eV (2.9%), which passes the limit of 5% that was set beforehand, as do its trends. It had no case like this one, so this counts as unchecked.", "On 36 measured adiabatic electron affinities of transition metals' compounds (mostly oxides and carbonyls, with only two halides), ωB97M-V is off by a mean of 0.20 eV (9.8%), which passes the limit of 12% that was set beforehand, as do its trends. It had no case like this one, so this counts as unchecked.", "On 14 measured vertical detachment energies (two thirds of them of metal halides' closed-shell anions), ωB97M-V is off by a mean of 0.13 eV (2.7%), but that is too few to judge. It gave no value for 1 more. Its mean signed error is -2.0%, and its largest is 0.22 eV. Its differences between related molecules are 17% off, and 5 of the 5 that are clearly not zero have the right sign. The other methods' mean errors are PBE0-D3(BJ) 11.1% on 14, r²SCAN-D4 15.0% on 14, B2GP-PLYP-D3(BJ) 5.4% on 14, CCSD(T) 1.2% on 14.", "On 16 measured thresholds of dissociative ionisation (of halomethanes, three hydrides and three carbonyls), ωB97M-V is off by a mean of 0.25 eV (2.1%), which passes the limit of 3% that was set beforehand, as do its trends. It had no case like this one, so this counts as unchecked.", "Vertical affinities and the other thresholds have no check of their own."], "check_of_the_search": "120 of these molecules, of up to 25 atoms, were drawn at random and calculated again from other starts, with twice the search. Of 63 main-group ones, 59 kept their ionisation energies and adiabatic affinity within 0.05 eV (about 0.5% of an ionisation energy), and in 1 a value changed by over 0.2 eV or only one search found the ion. Of 57 with a transition metal, 54 kept their ionisation energies and adiabatic affinity within 0.05 eV (about 0.5% of an ionisation energy), and in none a value changed by over 0.2 eV or only one search found the ion.", "check_in_a_second_code": "Psi4 1.11 repeated ωB97M-V's single points for 56 small molecules drawn at random, from its own first guess and with no search for the electronic state. Of 99 adiabatic ionisation energies and affinities, 88 agree within 0.02 eV (about 0.2% of an ionisation energy, or 1% of an affinity), and 9 differ by over 0.1 eV. In 8 of those Psi4's total energies are the higher, as they would be if it stopped in a higher state. The median difference is 0.3 meV. ", "doubts": ["Some of these results are doubtful; see the notes after them."], "ionisation": {"vertical_ionisation_energy": {"eV": {"ωB97M-V": 9.4, "PBE0-D3(BJ)": 9.22, "r²SCAN-D4": 9.07, "B2GP-PLYP-D3(BJ)": 9.33}, "agreement": "They agree on its sign, and span 0.33 eV (4% of ωB97M-V's).", "of_which_eV": {"spin–orbit": 0.0}}, "adiabatic_ionisation_energy": {"eV": {"ωB97M-V": 8.81, "PBE0-D3(BJ)": 8.7, "r²SCAN-D4": 8.6, "B2GP-PLYP-D3(BJ)": 8.81}, "agreement": "They agree on its sign, and span 0.21 eV (2% of ωB97M-V's).", "of_which_eV": {"zero-point": -0.05, "spin–orbit": 0.0}}, "the_ion's_relaxation_from_the_neutral's_structure_in_ωB97M-V_eV": -0.55, "the_orbital_that_is_emptied_in_ωB97M-V": {"percent_on": {"N 2p": 56, "C 2p": 12, "O 2p": 11, "Mo 4d": 7, "Cl 3p": 6, "H 1s": 6}, "rms_radius_Å": 1.9, "without_that_electron_it_is_a": "doublet"}}, "attachment": {"vertical_electron_affinity": {"eV": {"ωB97M-V": 0.81, "PBE0-D3(BJ)": 0.65, "r²SCAN-D4": 0.47, "B2GP-PLYP-D3(BJ)": 0.27}, "agreement": "They agree on its sign, and span 0.54 eV (67% of ωB97M-V's).", "of_which_eV": {"spin–orbit": 0.01}}, "adiabatic_electron_affinity": {"eV": {"ωB97M-V": 1.79, "PBE0-D3(BJ)": 1.61, "r²SCAN-D4": 1.45, "B2GP-PLYP-D3(BJ)": 1.35}, "agreement": "They agree on its sign, and span 0.44 eV (25% of ωB97M-V's).", "of_which_eV": {"zero-point": 0.07, "spin–orbit": 0.0}}, "anion's_vertical_detachment_energy": {"eV": {"ωB97M-V": 2.79, "PBE0-D3(BJ)": 2.58, "r²SCAN-D4": 2.3, "B2GP-PLYP-D3(BJ)": 2.19}, "agreement": "They agree on its sign, and span 0.60 eV (22% of ωB97M-V's).", "of_which_eV": {"spin–orbit": 0.0}}, "the_ion's_relaxation_from_the_neutral's_structure_in_ωB97M-V_eV": -0.93, "the_extra_electron's_orbital_in_the_relaxed_anion_in_ωB97M-V": {"percent_on": {"Mo 4d": 64, "O 2p": 18, "Cl 3p": 8, "beyond the free atoms' filled and partly filled shells": 5}, "rms_radius_Å": 1.6, "without_that_electron_it_is_a": "singlet"}}, "breaking": {"a_threshold_is": "The least energy that an electron has to bring, for two parts at rest in their lowest forms. An ion can appear later than that, since no barrier or rate of breaking is calculated, and attachment happens only at the molecule's resonances, which aren't calculated either. A negative threshold means that the step gives out energy. To break a bond into neutrals or an ion pair, an electron usually has to excite the molecule first, which can take several eV more than the energy given. Only the breaks that are listed were calculated, and another, such as one within a ligand or the loss of H2 or HX, may need less.", "breaks": [{"parts": [{"species": "MoOCl(NEt2)", "name": "chloro(diethylamido)oxomolybdenum", "spins": {"MoOCl(NEt2)": "triplet", "MoOCl(NEt2)⁺": "doublet", "MoOCl(NEt2)⁻": "doublet"}, "in_ωB97M-V_eV": {"adiabatic ionisation energy": 7.36, "adiabatic electron affinity": 1.41}}, {"species": "O", "name": "oxygen atom", "spins": {"O": "triplet", "O⁺": "quartet", "O⁻": "doublet"}, "in_ωB97M-V_eV": {"adiabatic ionisation energy": 13.79, "adiabatic electron affinity": 1.47}}], "thresholds": [{"bond dissociation energy at 0 K": "MoO2Cl(NEt2) → MoOCl(NEt2) + O", "eV": {"ωB97M-V": 6.27, "PBE0-D3(BJ)": 6.34, "r²SCAN-D4": 6.82, "B2GP-PLYP-D3(BJ)": 6.9}, "agreement": "They agree on its sign, and span 0.63 eV (10% of ωB97M-V's).", "of_which_eV": {"zero-point": -0.13, "spin–orbit": 0.0}}, {"dissociative ionisation": "e⁻ + MoO2Cl(NEt2) → MoOCl(NEt2)⁺ + O + 2 e⁻", "eV": {"ωB97M-V": 13.63, "PBE0-D3(BJ)": 13.56, "r²SCAN-D4": 13.85, "B2GP-PLYP-D3(BJ)": 14.17}, "agreement": "They agree on its sign, and span 0.61 eV (4% of ωB97M-V's).", "of_which_eV": {"zero-point": -0.1, "spin–orbit": 0.0}, "dissociation_energy_of_MoO2Cl(NEt2)⁺_into_these_in_ωB97M-V_eV": 4.82}, {"dissociative ionisation": "e⁻ + MoO2Cl(NEt2) → MoOCl(NEt2) + O⁺ + 2 e⁻", "eV": {"ωB97M-V": 20.05, "PBE0-D3(BJ)": 20.17, "r²SCAN-D4": 20.51, "B2GP-PLYP-D3(BJ)": 20.54}, "agreement": "They agree on its sign, and span 0.49 eV (2% of ωB97M-V's).", "of_which_eV": {"zero-point": -0.13, "spin–orbit": 0.0}, "dissociation_energy_of_MoO2Cl(NEt2)⁺_into_these_in_ωB97M-V_eV": 11.25}, {"dissociative attachment": "e⁻ + MoO2Cl(NEt2) → MoOCl(NEt2)⁻ + O", "eV": {"ωB97M-V": 4.86, "PBE0-D3(BJ)": 5.15, "r²SCAN-D4": 5.67, "B2GP-PLYP-D3(BJ)": 5.63}, "agreement": "They agree on its sign, and span 0.81 eV (17% of ωB97M-V's).", "of_which_eV": {"zero-point": -0.18, "spin–orbit": 0.0}, "dissociation_energy_of_MoO2Cl(NEt2)⁻_into_these_in_ωB97M-V_eV": 6.65}, {"dissociative attachment": "e⁻ + MoO2Cl(NEt2) → MoOCl(NEt2) + O⁻", "eV": {"ωB97M-V": 4.8, "PBE0-D3(BJ)": 4.97, "r²SCAN-D4": 5.33, "B2GP-PLYP-D3(BJ)": 5.52}, "agreement": "They agree on its sign, and span 0.72 eV (15% of ωB97M-V's).", "of_which_eV": {"zero-point": -0.13, "spin–orbit": 0.0}, "dissociation_energy_of_MoO2Cl(NEt2)⁻_into_these_in_ωB97M-V_eV": 6.59}, {"ion pair": "e⁻ + MoO2Cl(NEt2) → MoOCl(NEt2)⁺ + O⁻ + e⁻", "eV": {"ωB97M-V": 12.16, "PBE0-D3(BJ)": 12.2, "r²SCAN-D4": 12.36, "B2GP-PLYP-D3(BJ)": 12.8}, "agreement": "They agree on its sign, and span 0.64 eV (5% of ωB97M-V's).", "of_which_eV": {"zero-point": -0.1, "spin–orbit": 0.0}}]}, {"parts": [{"species": "MoO2(NEt2)", "name": "(diethylamido)dioxomolybdenum", "spins": {"MoO2(NEt2)": "doublet", "MoO2(NEt2)⁺": "singlet", "MoO2(NEt2)⁻": "singlet"}, "in_ωB97M-V_eV": {"adiabatic ionisation energy": 7.93, "adiabatic electron affinity": 1.63}}, {"species": "Cl", "name": "chlorine atom", "spins": {"Cl": "doublet", "Cl⁺": "triplet", "Cl⁻": "singlet"}, "in_ωB97M-V_eV": {"adiabatic ionisation energy": 12.99, "adiabatic electron affinity": 3.59}}], "thresholds": [{"bond dissociation energy at 0 K": "MoO2Cl(NEt2) → MoO2(NEt2) + Cl", "eV": {"ωB97M-V": 4.27, "PBE0-D3(BJ)": 4.35, "r²SCAN-D4": 4.49, "B2GP-PLYP-D3(BJ)": 4.53}, "agreement": "They agree on its sign, and span 0.26 eV (6% of ωB97M-V's).", "of_which_eV": {"zero-point": -0.07, "spin–orbit": -0.04}}, {"dissociative ionisation": "e⁻ + MoO2Cl(NEt2) → MoO2(NEt2)⁺ + Cl + 2 e⁻", "eV": {"ωB97M-V": 12.2, "PBE0-D3(BJ)": 12.14, "r²SCAN-D4": 12.15, "B2GP-PLYP-D3(BJ)": 12.01}, "agreement": "They agree on its sign, and span 0.19 eV (2% of ωB97M-V's).", "of_which_eV": {"zero-point": -0.05, "spin–orbit": -0.04}, "dissociation_energy_of_MoO2Cl(NEt2)⁺_into_these_in_ωB97M-V_eV": 3.4}, {"dissociative ionisation": "e⁻ + MoO2Cl(NEt2) → MoO2(NEt2) + Cl⁺ + 2 e⁻", "eV": {"ωB97M-V": 17.25, "PBE0-D3(BJ)": 17.32, "r²SCAN-D4": 17.51, "B2GP-PLYP-D3(BJ)": 17.42}, "agreement": "They agree on its sign, and span 0.26 eV (2% of ωB97M-V's).", "of_which_eV": {"zero-point": -0.07, "spin–orbit": -0.01}, "dissociation_energy_of_MoO2Cl(NEt2)⁺_into_these_in_ωB97M-V_eV": 8.45}, {"dissociative attachment": "e⁻ + MoO2Cl(NEt2) → MoO2(NEt2)⁻ + Cl", "eV": {"ωB97M-V": 2.63, "PBE0-D3(BJ)": 2.95, "r²SCAN-D4": 3.14, "B2GP-PLYP-D3(BJ)": 3.09}, "agreement": "They agree on its sign, and span 0.51 eV (19% of ωB97M-V's).", "of_which_eV": {"zero-point": -0.1, "spin–orbit": -0.04}, "dissociation_energy_of_MoO2Cl(NEt2)⁻_into_these_in_ωB97M-V_eV": 4.43}, {"dissociative attachment": "e⁻ + MoO2Cl(NEt2) → MoO2(NEt2) + Cl⁻", "eV": {"ωB97M-V": 0.68, "PBE0-D3(BJ)": 0.83, "r²SCAN-D4": 0.91, "B2GP-PLYP-D3(BJ)": 1.02}, "agreement": "They agree on its sign, and span 0.34 eV (50% of ωB97M-V's).", "of_which_eV": {"zero-point": -0.07, "spin–orbit": 0.0}, "dissociation_energy_of_MoO2Cl(NEt2)⁻_into_these_in_ωB97M-V_eV": 2.48}, {"ion pair": "e⁻ + MoO2Cl(NEt2) → MoO2(NEt2)⁺ + Cl⁻ + e⁻", "eV": {"ωB97M-V": 8.62, "PBE0-D3(BJ)": 8.62, "r²SCAN-D4": 8.58, "B2GP-PLYP-D3(BJ)": 8.5}, "agreement": "They agree on its sign, and span 0.12 eV (1% of ωB97M-V's).", "of_which_eV": {"zero-point": -0.05, "spin–orbit": 0.0}}]}, {"parts": [{"species": "MoO2Cl", "name": "chlorodioxomolybdenum", "spins": {"MoO2Cl": "doublet", "MoO2Cl⁺": "singlet", "MoO2Cl⁻": "triplet"}, "in_ωB97M-V_eV": {"adiabatic ionisation energy": 9.43, "adiabatic electron affinity": 2.57}}, {"species": "NEt2", "name": "diethylaminyl radical", "spins": {"NEt2": "doublet", "NEt2⁺": "singlet", "NEt2⁻": "singlet"}, "in_ωB97M-V_eV": {"adiabatic ionisation energy, to NEt2⁺ (rearranged)": 5.09, "adiabatic electron affinity": 0.66}, "notes": ["NEt2⁺ has 1 stretched or broken C–H bond (1.97 Å) and 1 new N–H contact at a bonding distance (1.02 Å).", "In the search's def2-SVP, the lowest form with the neutral's bonds is a triplet 3.6 eV higher, which may not be a minimum."]}], "thresholds": [{"bond dissociation energy at 0 K": "MoO2Cl(NEt2) → MoO2Cl + NEt2", "eV": {"ωB97M-V": 3.55, "PBE0-D3(BJ)": 3.62, "r²SCAN-D4": 3.63, "B2GP-PLYP-D3(BJ)": 3.94}, "agreement": "They agree on its sign, and span 0.39 eV (11% of ωB97M-V's).", "of_which_eV": {"zero-point": -0.17, "spin–orbit": 0.0}}, {"dissociative ionisation": "e⁻ + MoO2Cl(NEt2) → MoO2Cl⁺ + NEt2 + 2 e⁻", "eV": {"ωB97M-V": 12.99, "PBE0-D3(BJ)": 12.97, "r²SCAN-D4": 12.85, "B2GP-PLYP-D3(BJ)": 13.01}, "agreement": "They agree on its sign, and span 0.16 eV (1% of ωB97M-V's).", "of_which_eV": {"zero-point": -0.14, "spin–orbit": 0.0}, "dissociation_energy_of_MoO2Cl(NEt2)⁺_into_these_in_ωB97M-V_eV": 4.18}, {"dissociative ionisation": "e⁻ + MoO2Cl(NEt2) → MoO2Cl + NEt2⁺ (rearranged) + 2 e⁻", "eV": {"ωB97M-V": 8.65, "PBE0-D3(BJ)": 8.79, "r²SCAN-D4": 8.89, "B2GP-PLYP-D3(BJ)": 9.01}, "agreement": "They agree on its sign, and span 0.36 eV (4% of ωB97M-V's).", "of_which_eV": {"zero-point": -0.04, "spin–orbit": 0.0}, "dissociation_energy_of_MoO2Cl(NEt2)⁺_into_these_in_ωB97M-V_eV": -0.16}, {"dissociative attachment": "e⁻ + MoO2Cl(NEt2) → MoO2Cl⁻ + NEt2", "eV": {"ωB97M-V": 0.99, "PBE0-D3(BJ)": 1.15, "r²SCAN-D4": 1.3, "B2GP-PLYP-D3(BJ)": 1.66}, "agreement": "They agree on its sign, and span 0.67 eV (68% of ωB97M-V's).", "of_which_eV": {"zero-point": -0.19, "spin–orbit": 0.0}, "dissociation_energy_of_MoO2Cl(NEt2)⁻_into_these_in_ωB97M-V_eV": 2.78}, {"dissociative attachment": "e⁻ + MoO2Cl(NEt2) → MoO2Cl + NEt2⁻", "eV": {"ωB97M-V": 2.89, "PBE0-D3(BJ)": 3.04, "r²SCAN-D4": 3.03, "B2GP-PLYP-D3(BJ)": 3.27}, "agreement": "They agree on its sign, and span 0.38 eV (13% of ωB97M-V's).", "of_which_eV": {"zero-point": -0.25, "spin–orbit": 0.0}, "dissociation_energy_of_MoO2Cl(NEt2)⁻_into_these_in_ωB97M-V_eV": 4.69}, {"ion pair": "e⁻ + MoO2Cl(NEt2) → MoO2Cl⁻ + NEt2⁺ (rearranged) + e⁻", "eV": {"ωB97M-V": 6.08, "PBE0-D3(BJ)": 6.31, "r²SCAN-D4": 6.56, "B2GP-PLYP-D3(BJ)": 6.73}, "agreement": "They agree on its sign, and span 0.65 eV (11% of ωB97M-V's).", "of_which_eV": {"zero-point": -0.07, "spin–orbit": 0.0}}]}], "notes": ["In ωB97M-V the lowest dissociative ionisation here is e⁻ + MoO2Cl(NEt2) → MoO2Cl + NEt2⁺ (rearranged) + 2 e⁻, at 8.65 eV. It's the lowest in the other methods too.", "Of the thresholds given, the lowest whose ion keeps its own bonds is e⁻ + MoO2Cl(NEt2) → MoO2(NEt2)⁺ + Cl + 2 e⁻, at 12.20 eV.", "In ωB97M-V the form found of MoO2Cl(NEt2)⁺ lies 0.16 eV above MoO2Cl and NEt2⁺ (rearranged), so it's at best metastable, and a loose complex of those would be lower.", "In ωB97M-V the lowest dissociative attachment here is e⁻ + MoO2Cl(NEt2) → MoO2(NEt2) + Cl⁻, at 0.68 eV. It's the lowest in the other methods too."]}, "structures": [{"species": "MoO2Cl(NEt2)", "spin": "singlet", "starts_relaxed": {"by the learned potential": 32, "by DFT": 3}, "in_ωB97X-D3(BJ)": {"parts": [{"part": "Mo", "count": 1, "Hirshfeld_charge_e": 0.87}, {"part": "O", "count": 2, "distances_Å": {"Mo–O": 1.675}, "Hirshfeld_charge_e": -0.36}, {"part": "Cl", "count": 1, "distances_Å": {"Mo–Cl": 2.281}, "Hirshfeld_charge_e": -0.22}, {"part": "NEt2", "count": 1, "distances_Å": {"Mo–N": 1.888}, "Hirshfeld_charge_e": 0.07}], "angles_degrees": {"Cl–Mo–N": [108], "Cl–Mo–O": [110, 111], "N–Mo–O": [108], "O–Mo–O": [112]}, "zero_point_energy_eV": 4.047, "atoms_Å": "Mo 0.000 0.000 0.000; O 0.090 1.276 1.081; O 1.520 -0.536 -0.464; Cl -1.238 0.589 -1.824; C -3.294 -1.290 1.422; C -1.860 -1.236 1.939; N -0.882 -1.430 0.861; C -0.557 -2.824 0.524; C 0.514 -3.401 1.443; H -3.513 -2.255 0.941; H -4.005 -1.156 2.253; H -3.469 -0.493 0.683; H -1.691 -2.009 2.709; H -1.663 -0.262 2.413; H -0.221 -2.867 -0.523; H -1.488 -3.413 0.575; H 0.200 -3.366 2.498; H 0.716 -4.452 1.183; H 1.450 -2.831 1.339"}}, {"species": "MoO2Cl(NEt2)⁺", "spin": "doublet", "⟨S²⟩_in_ωB97M-V": 0.76, "starts_relaxed": {"by the learned potential": 34, "by DFT": 3}, "in_ωB97X-D3(BJ)": {"parts": [{"part": "Mo", "count": 1, "Hirshfeld_charge_e": 0.97, "Hirshfeld_spin": -0.01}, {"part": "O", "count": 1, "distances_Å": {"Mo–O": 1.652}, "Hirshfeld_charge_e": -0.25, "Hirshfeld_spin": 0.06}, {"part": "O", "count": 1, "distances_Å": {"Mo–O": 1.649}, "Hirshfeld_charge_e": -0.25, "Hirshfeld_spin": 0.0}, {"part": "Cl", "count": 1, "distances_Å": {"Mo–Cl": 2.219}, "Hirshfeld_charge_e": -0.07, "Hirshfeld_spin": 0.01}, {"part": "NEt2", "count": 1, "distances_Å": {"Mo–N": 2.088}, "Hirshfeld_charge_e": 0.59, "Hirshfeld_spin": 0.93}], "angles_degrees": {"Cl–Mo–N": [114], "Cl–Mo–O": [112, 114], "N–Mo–O": [103, 107], "O–Mo–O": [107]}, "zero_point_energy_eV": 4.002, "atoms_Å": "Mo 0.000 0.000 0.000; O 0.348 1.182 1.099; O 1.435 -0.491 -0.648; Cl -1.427 0.644 -1.573; C -2.487 -0.269 1.976; C -1.839 -1.638 1.882; N -0.639 -1.672 1.075; C 0.158 -2.884 1.099; C 1.362 -2.685 2.038; H -2.772 0.119 0.984; H -3.415 -0.343 2.559; H -1.835 0.457 2.484; H -2.523 -2.391 1.437; H -1.570 -2.047 2.876; H 0.516 -3.080 0.075; H -0.471 -3.722 1.436; H 1.032 -2.467 3.064; H 1.944 -3.617 2.047; H 2.020 -1.875 1.687"}}, {"species": "MoO2Cl(NEt2)⁻", "spin": "doublet", "⟨S²⟩_in_ωB97M-V": 0.75, "starts_relaxed": {"by the learned potential": 34, "by DFT": 3}, "in_ωB97X-D3(BJ)": {"parts": [{"part": "Mo", "count": 1, "Hirshfeld_charge_e": 0.7, "Hirshfeld_spin": 0.79}, {"part": "O", "count": 2, "distances_Å": {"Mo–O": 1.715}, "Hirshfeld_charge_e": -0.49, "Hirshfeld_spin": 0.03}, {"part": "Cl", "count": 1, "distances_Å": {"Mo–Cl": 2.384}, "Hirshfeld_charge_e": -0.35, "Hirshfeld_spin": 0.07}, {"part": "NEt2", "count": 1, "distances_Å": {"Mo–N": 1.982}, "Hirshfeld_charge_e": -0.36, "Hirshfeld_spin": 0.07}], "angles_degrees": {"Cl–Mo–N": [96], "Cl–Mo–O": [113, 114], "N–Mo–O": [108], "O–Mo–O": [116]}, "zero_point_energy_eV": 3.98, "atoms_Å": "Mo 0.000 0.000 0.000; O -1.304 0.983 -0.524; O 1.088 0.719 1.112; Cl 1.121 -1.144 -1.766; C -3.019 -1.269 1.806; C -1.518 -1.446 2.060; N -0.755 -1.630 0.838; C -0.676 -3.001 0.372; C 0.506 -3.768 0.973; H -3.441 -2.156 1.303; H -3.575 -1.114 2.748; H -3.179 -0.400 1.149; H -1.352 -2.299 2.751; H -1.136 -0.555 2.589; H -0.583 -3.010 -0.725; H -1.620 -3.535 0.607; H 0.460 -3.768 2.075; H 0.527 -4.818 0.628; H 1.448 -3.282 0.671"}}], "notes_on_the_results": {"doubts": ["ωB97M-V lies 0.31 eV outside the other functionals' range for e⁻ + MoO2Cl(NEt2) → MoO2(NEt2)⁻ + Cl, so the main value is unsure. In smaller compounds of transition metals where it did so, CCSD(T) usually lay towards the others.", "The singlet of MoOCl(NEt2) lies too close to its triplet to be sure of its spin.", "In the reference determinant of B2GP-PLYP-D3(BJ), MoOCl(NEt2)⁺ is a mixture of spins (⟨S²⟩ is 1.09, against 0.75 for a pure doublet), which makes B2GP-PLYP-D3(BJ) less sure.", "The singlet of MoO2Cl⁻ lies too close to its triplet to be sure of its spin."]}, "run_times": ["search over shapes, conformers and spins, with the learned potential OrbMol-v2, 2 runs (18 to 19 atoms): 64 to 82 s each on 4 vCPUs (AMD EPYC, Intel Xeon).", "ωB97X-D3(BJ) relaxations of a neutral species, with its vibrations, and its single points in four functionals and with spin–orbit coupling, and its ions at that structure, its Hartree–Fock orbitals and its dipole in small fields, in PySCF, 3 runs (18 to 19 atoms): 1,823 to 4,555 s each on 8 vCPUs (AMD EPYC).", "search over the ions' shapes, conformers and spins, with the learned potential OrbMol-v2, 5 runs (4 to 19 atoms): 28 to 224 s each on 4 vCPUs (AMD EPYC).", "ωB97X-D3(BJ) relaxations of a cation, with its vibrations, and its single points in four functionals and with spin–orbit coupling, in PySCF, 3 runs (18 to 19 atoms): 1,762 to 4,473 s each on 8 vCPUs (AMD EPYC, Intel Xeon).", "ωB97X-D3(BJ) relaxations of an anion, with its vibrations, and its single points in four functionals and with spin–orbit coupling, in PySCF, 3 runs (18 to 19 atoms): 1,904 to 3,401 s each on 8 vCPUs (AMD EPYC, Intel Xeon).", "ωB97X-D3(BJ) relaxations of a neutral species, with its vibrations, and its single points in four functionals and with spin–orbit coupling, and its ions at that structure, its Hartree–Fock orbitals and its dipole in small fields, in PySCF, 4 runs (1 to 15 atoms): 20 to 1,037 s each on 4 vCPUs (AMD EPYC).", "ωB97X-D3(BJ) relaxations of a cation, with its vibrations, and its single points in four functionals and with spin–orbit coupling, in PySCF, 4 runs (1 to 15 atoms): 7 to 371 s each on 4 vCPUs (AMD EPYC).", "ωB97X-D3(BJ) relaxations of an anion, with its vibrations, and its single points in four functionals and with spin–orbit coupling, in PySCF, 4 runs (1 to 15 atoms): 10 to 722 s each on 4 vCPUs (AMD EPYC)."]}